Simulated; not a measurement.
{"what": "The passage of one K atom through monolayer 1H-WS₂ with two S vacancies, one in each face and as close as they can be.", "series": ["Metals through monolayer 1H-WS₂ with two S vacancies, one in each face and as close as they can be (the metal changes)", "K through openings in monolayer 1H-WS₂ (the opening changes)", "K through sheets with two chalcogen vacancies, one in each face and as close as they can be (the sheet changes)"], "method": "Plane-wave PAW DFT in our DFT code, with a smooth cutoff about 330 eV, Gaussian smearing of 0.01 eV, a dipole correction and a search for lower electronic states at each minimum and top. Structures, and every value that names no other method, are from r²SCAN+rVV10 on Γ alone, at its own lattice constant. The values of HSE06+rVV10, rev-vdW-DF2, RPBE are single points at those structures, and not their own minima or saddles. HSE06's rVV10 has our DFT code's own fitted damping. RPBE has no dispersion. Each value under energies includes the change that r²SCAN+rVV10 gave on a Γ-centred 3×3 k-mesh. The periodic cell is neutral, with one guest, and the sheet free-standing, with no substrate, metal film or field. Energies are static, with no zero-point or thermal terms, and with collinear spin and no spin–orbit coupling.", "search": "The learned potential PET-MAD-S 1.6 proposed the structures: it dropped the atom on up to ten spots of each face (or of one, where they're alike) and put it at 16 random places in the sheet, all within 2.4 Å of the defect's middle, and relaxed 11 ways through, of which 3 had their minima relaxed in DFT. The minima and tops given here were then relaxed in r²SCAN+rVV10, with every atom free and the cell fixed, the tops by a climbing elastic band. The atom was also dropped into the widest channel in r²SCAN+rVV10 itself. The path is the lowest over all those hops, which may be joined through copies by symmetry. Hops that looked far lower than the highest weren't climbed. No path was tried on which the atom stays behind in place of one of the sheet's, so a lower route may exist.", "lab_check": "The barriers are unchecked, as we found no measured one for a metal's passage through a known opening. Against related measurements, mostly on supported sheets or bulk crystals, r²SCAN+rVV10 missed two of our marks. Taking a top under the free atom's energy plus 0.3 eV as passable, it gave 4 of 5 reported outcomes (3 of them inferred with DFT's help), but not the only one that was blocked, Au at bilayer silica. For K on graphene it gave a binding 46% (0.46 eV) stronger, and a height just over 7% lower, than those on graphite, against marks of 25% and 7%. It met our marks on 6 bond lengths in graphene's holes (1.2% off on average; 4 are EXAFS fits of N-doped carbon powders) and on adatoms' sites and magnetism (5 of 6 right, but not Co's site).", "known_errors": "The search can miss a lower path or minimum. A second one, with other random starts and twice the effort, moved 5 of 58 random cases' barriers by over 0.1 eV: one down by 0.4 eV (53%), and four up by 8 to 14%. Another learned potential led DFT to a barrier over 0.1 eV lower in 2 of 27 (by 4 to 5%), and to such a deeper minimum in 1 of 28 (by 7% of its binding). Cells about twice as large moved 10 barriers by 0.05 eV on average (1.5% of their mean, but 45% of the smallest), and their binding energies by up to 7%, though the cases that depend most on the k-mesh weren't among them. In 4 cases VASP, on the same structures, differed by up to 0.02 eV in the barrier (at most 8%) and up to 0.13 eV in the binding energy (29% of that one).", "definitions": "A minimum counts if the guest has pulled none of the sheet's atoms from its place and lies within 3.2 Å of the defect's axis, or else only where no other was found. A landing is the lowest such one that an atom dropped from that side relaxed into, which can lie within the sheet, or at which the proposed paths stopped at over 2.1 Å from the middle on that side, if the way from there has the same top. A barrier is the path's top over that landing, so it leaves out the energy to get away again afterwards. The binding energy is the free atom's and the empty sheet's, less that of the deepest minimum that counts, which needn't lie on the path. A height is over the sheet's middle plane, as that lies about the atom. The solid metal is bcc K.", "empty_sheet": {"cell": "W27S52", "unstrained_lattice_constant_A": 3.17, "faces_are_alike": true, "widest_straight_channel_radius_to_the_nuclei_A": 1.73, "cell_moment_muB": {"r²SCAN+rVV10": 0.0, "HSE06+rVV10": 0.0, "rev-vdW-DF2": 0.0, "RPBE": 0.0}, "highest_filled_and_lowest_empty_level_from_the_upper_vacuum_eV": {"r²SCAN+rVV10": [-5.91, -4.51], "HSE06+rVV10": [-6.18, -4.34]}, "about": "This is the lowest form that was found from starts near the plain cut. One whose atoms have hopped to other sites could be lower.", "largest_move_as_the_opening_relaxed_A": 0.19}, "free_atom_moment_muB": {"r²SCAN+rVV10": 1.0, "HSE06+rVV10": 1.0, "rev-vdW-DF2": 1.0, "RPBE": 1.0}, "energies": {"barrier_from_above_eV": {"r²SCAN+rVV10": 9.23, "HSE06+rVV10": 9.05, "rev-vdW-DF2": 9.07, "RPBE": 9.76}, "binding_energy_eV": {"r²SCAN+rVV10": 2.64, "HSE06+rVV10": 2.64, "rev-vdW-DF2": 2.32, "RPBE": 1.93}, "top_over_the_free_atom_eV": {"r²SCAN+rVV10": 6.59, "HSE06+rVV10": 6.41, "rev-vdW-DF2": 6.75, "RPBE": 7.84}, "deepest_minimum_over_the_solid_metal_eV": {"r²SCAN+rVV10": -1.72}, "top_over_the_solid_metal_eV": {"r²SCAN+rVV10": 7.51}, "deepest_minimum_over_an_adatom_on_the_perfect_sheet_eV": {"r²SCAN+rVV10": -1.16, "HSE06+rVV10": -1.24, "rev-vdW-DF2": -1.14, "RPBE": -1.18}, "top_over_an_adatom_on_the_perfect_sheet_eV": {"r²SCAN+rVV10": 8.07, "HSE06+rVV10": 7.81, "rev-vdW-DF2": 7.93, "RPBE": 8.58}}, "agreement": {"barrier_from_above": "The 4 functionals span 0.71 eV (8% of r²SCAN+rVV10's value), and agree on the sign.", "binding_energy": "The 4 functionals span 0.71 eV (27% of r²SCAN+rVV10's value), and agree on the sign.", "top_over_the_free_atom": "The 4 functionals span 1.43 eV (22% of r²SCAN+rVV10's value), and agree on the sign."}, "rates": {"about": "log₁₀ of the passages a second of an atom at the upper landing, by Arrhenius's law with an assumed, and not calculated, attempt frequency of 10¹³ per second. It leaves out getting away on the far side, and the atom's leaving by easier ways.", "at_100_C": {"r²SCAN+rVV10": -111.7, "HSE06+rVV10": -109.2, "rev-vdW-DF2": -109.5, "RPBE": -118.8, "spread_in_decades": 9.6}, "at_400_C": {"r²SCAN+rVV10": -56.1, "HSE06+rVV10": -54.8, "rev-vdW-DF2": -54.9, "RPBE": -60.1, "spread_in_decades": 5.3}}, "landing_from_above": {"height_A": 3.32, "nearest_neighbours_A": {"S": [3.49, 3.5, 3.51, 3.54, 3.54, 3.56], "W": [3.7, 3.71, 3.72]}, "guest_hirshfeld_moment_muB": 0.01, "guest_bader_charge_e": 0.89, "largest_move_of_a_sheet_atom_A": 0.1, "cell_moment_muB": {"r²SCAN+rVV10": 1.0, "HSE06+rVV10": 1.0, "rev-vdW-DF2": 1.0, "RPBE": 1.0}, "highest_filled_and_lowest_empty_level_from_the_upper_vacuum_eV": {"r²SCAN+rVV10": [-4.19, -3.74], "HSE06+rVV10": [-4.49, -3.57]}}, "top_of_the_path": {"height_A": -0.0, "nearest_neighbours_A": {"W": [2.44, 2.62, 2.63, 3.36, 3.36], "S": [3.08, 3.08, 3.08, 3.08]}, "guest_hirshfeld_moment_muB": 0.03, "guest_bader_charge_e": 0.54, "sheet_bonds_opened": ["W–W from 2.84 to 4.87 Å", "W–W from 2.84 to 4.87 Å"], "sheet_bonds_made": ["S–W from 4.14 to 2.50 Å", "S–W from 4.14 to 2.50 Å"], "largest_move_of_a_sheet_atom_A": 1.72, "cell_moment_muB": {"r²SCAN+rVV10": 1.0, "HSE06+rVV10": 1.0, "rev-vdW-DF2": 1.0, "RPBE": 1.0}, "highest_filled_and_lowest_empty_level_from_the_upper_vacuum_eV": {"r²SCAN+rVV10": [-5.06, -4.7], "HSE06+rVV10": [-5.32, -4.6]}, "energy_of_bending_the_sheet_alone_eV": 5.92}, "path": {"about": "From above to below, in r²SCAN+rVV10, without the finer mesh. Energies count from the landing from above, and the images' include the smearing's entropy.", "steps": [{"minimum_eV": 0.0, "height_A": 3.32, "nearest_neighbours_A": {"S": [3.49, 3.5, 3.51, 3.54, 3.54, 3.56], "W": [3.7, 3.71, 3.72]}}, {"hop": "climbed", "top_eV": 9.15, "images_height_A": [3.32, 3.0, 2.42, 1.24, -0.0, -1.31, -2.63, -3.03, -3.32], "images_eV": [0.0, 1.87, 4.79, 7.81, 9.15, 7.63, 4.49, 1.6, 0.0], "images_cell_moment_muB": [1.0, 1.0, 1.0, 1.0, 1.0, 1.0, 1.0, 1.0, 1.0]}, {"minimum_eV": 0.0, "height_A": -3.32, "nearest_neighbours_A": {"S": [3.49, 3.5, 3.51, 3.54, 3.54, 3.56], "W": [3.7, 3.71, 3.72]}}], "crosses_this_far_from_the_axis_A": 0.9, "higher_paths_tops_eV": [9.71]}, "structures": {"about": "Cartesian positions in Å, from r²SCAN+rVV10, of the guest and of 24 of the sheet's atoms about its way.", "cell": [[14.265, 8.236, 0.0], [-14.265, 8.236, 0.0], [0.0, 0.0, 17.0]], "empty": ["W 3.12 -1.80 0.00", "W 1.42 0.82 0.00", "S 3.05 0.02 1.56", "S 3.05 0.02 -1.56", "W 4.71 0.92 0.00", "W -1.42 0.82 0.00", "W -3.15 3.62 0.00", "S -1.54 2.64 1.56", "S -1.54 2.64 -1.56", "W 0.00 3.60 0.00", "S 1.54 2.64 1.56", "S 1.54 2.64 -1.56", "W 3.15 3.62 0.00", "S 4.74 2.74 1.56", "S 4.74 2.74 -1.56", "W -3.12 -1.80 0.00", "S -1.51 -2.65 1.56", "S -1.51 -2.65 -1.56", "W 1.56 -4.54 0.00", "W 0.00 -1.64 0.00", "S 1.51 -2.65 1.56", "S 1.51 -2.65 -1.56", "S -3.05 0.02 1.56", "S -3.05 0.02 -1.56"], "landing_from_above": ["K 0.02 0.03 3.30", "W 3.14 -1.79 -0.01", "W 1.49 0.80 -0.03", "S 3.09 0.02 1.56", "S 3.11 0.01 -1.58", "W 4.73 0.92 0.00", "W -1.48 0.75 -0.02", "W -3.15 3.61 0.00", "S -1.53 2.61 1.54", "S -1.54 2.63 -1.55", "W 0.01 3.59 -0.01", "S 1.56 2.63 1.55", "S 1.56 2.65 -1.56", "W 3.16 3.63 0.00", "S 4.75 2.74 1.56", "S 4.75 2.74 -1.56", "W -3.16 -1.81 0.00", "S -1.53 -2.64 1.56", "S -1.54 -2.65 -1.57", "W 1.56 -4.52 0.00", "W -0.04 -1.59 -0.02", "S 1.51 -2.62 1.55", "S 1.52 -2.63 -1.56", "S -3.09 0.00 1.57", "S -3.10 0.00 -1.58"], "top_of_the_path": ["K 0.80 0.46 0.00", "W 3.21 -1.88 0.00", "W 2.91 1.68 0.00", "S 3.39 -0.08 1.58", "S 3.39 -0.08 -1.58", "W 5.14 0.65 0.00", "W -1.82 0.57 0.00", "W -3.11 3.54 0.00", "S -1.51 2.50 1.52", "S -1.51 2.50 -1.52", "W -0.02 3.72 0.00", "S 1.62 2.97 1.58", "S 1.62 2.97 -1.58", "W 3.13 4.13 0.00", "S 4.64 2.68 1.50", "S 4.64 2.68 -1.50", "W -3.34 -1.93 0.00", "S -1.78 -2.79 1.62", "S -1.78 -2.79 -1.62", "W 1.51 -4.47 0.00", "W -0.42 -1.86 0.00", "S 1.41 -2.56 1.52", "S 1.41 -2.56 -1.52", "S -3.30 -0.15 1.62", "S -3.30 -0.15 -1.62"]}, "run_times": ["relaxation with r²SCAN+rVV10 in our DFT code (3 atoms): 5 s on 8 vCPUs (AMD EPYC).", "starting structures, relaxed by the learned potential PET-MAD-S 1.6 (79 atoms): 45 s on 4 vCPUs (AMD EPYC).", "r²SCAN+rVV10 relaxations in our DFT code, with searches for lower electronic states, 19 runs (79 to 80 atoms): 65 to 150 s each on 16 vCPUs (AMD EPYC).", "a search for resting places and paths, by the learned potential PET-MAD-S 1.6 (80 atoms): 1,712 s on 8 vCPUs (AMD EPYC).", "r²SCAN+rVV10 climbing elastic band in our DFT code, with a search for lower electronic states at its top, 3 runs (80 atoms): 897 to 1,123 s each on 16 vCPUs (AMD EPYC).", "single points in our DFT code, with searches for lower electronic states, by r²SCAN+rVV10, rev-vdW-DF2, RPBE, 4 runs (1 to 80 atoms): 65 to 627 s each on 16 vCPUs (AMD EPYC).", "HSE06+rVV10 single point in our DFT code, started from r²SCAN+rVV10's, with searches for lower electronic states, 4 runs (1 to 80 atoms): 12 to 54 s each on one H200.", "single points in our DFT code, with searches for lower electronic states, by r²SCAN+rVV10 (79 atoms): 178 s on 16 vCPUs (AMD EPYC).", "r²SCAN+rVV10 relaxation of the solid metal in our DFT code (1 atoms): 13 s on 8 vCPUs (AMD EPYC)."]}